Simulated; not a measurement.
{"formula": "TaCl4F", "space_group": "I-4", "property": "band gap", "method": {"name": "HSE06, without phonons or spin–orbit coupling, but for the values that name the coupling", "program": "dft", "known_error": "In our tests on crystals of molecules or rare-gas atoms, HSE06's gap was 2 to 4.6 eV narrower than our G₀W₀'s and 3.8 narrower than one measured band gap, though 0.3 above one edge of absorption."}, "notes": ["HSE06's band edges were sought on its k-mesh, at points where the ground state's bands lie at or near their edges, and where its own levels pointed to a narrower gap. So a place that symmetry doesn't fix is usually taken from those bands, and is only rough.", "The change that spin–orbit coupling makes to the gap is from HSE06 made self-consistent with it.", "Coordinates of k are in the reciprocal axes of the conventional cell."], "structure": {"cell": {"a": 12.496, "c": 7.98}, "sites": [["Ta", "8g", 0.0475, 0.227, 0.0314], ["Cl", "8g", 0.0368, 0.2336, 0.743], ["Cl", "8g", 0.042, 0.1701, 0.3066], ["Cl", "8g", 0.0604, 0.6299, 0.0709], ["Cl", "8g", 0.1921, 0.7085, 0.4519], ["F", "8g", 0.0825, 0.8751, 0.0085]], "relaxed_in": "r²SCAN+rVV10", "starting_structure": "a calculated one from the Materials Project"}, "values": {"band_gap_eV": 4.33, "gap_type": "indirect, but nearly direct", "valence_top_at": "near k = (0.34, 0.1, 0.44)", "conduction_bottom_at": "near k = (0, 0, 0.56)", "least_direct_gap_eV": 4.35, "least_direct_gap_at": "near k = (0.08, 0, 0.41)", "band_gap_with_spin_orbit_eV": 4.24, "gap_type_with_spin_orbit": "direct, or nearly so", "least_direct_gap_with_spin_orbit_eV": 4.24}, "ground_state": {"method": "r²SCAN+rVV10", "program": "dft", "energy_above_hull_meV_per_atom": 0, "band_gap_eV": 3.44, "band_gap_with_spin_orbit_eV": 3.35, "magnetic_order": "none"}, "notes_on_the_results": {"notes": ["At their nearest, the two edges' k-points lie 0.20 Å⁻¹ apart."]}, "run_times": {"this_property": ["HSE06 single point with band energies, 2 runs (24 atoms, 3×3×3 k-mesh): 93 s (bands at 4 k-points) and 1.8 min (bands at 8 k-points) on 16 vCPUs (Intel Xeon).", "HSE06+SOC single point with band energies (24 atoms, 3×3×3 k-mesh, bands at 4 k-points): 5.1 min on 32 vCPUs (Intel Xeon).", "Together these used 3.6 vCPU-hours."]}}